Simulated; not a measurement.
{"formula": "Sr2MgIrO6", "space_group": "I4/m", "property": "refractive index and optical absorption", "method": {"name": "r²SCAN by independent particles, moved to HSE06's gap, without excitons, local fields, phonons or spin–orbit coupling", "program": "dft", "known_error": "We have no test on magnets, and in our tests on 54 other crystals with direct gaps over 1.2 eV, it missed the refractive index measured below the gap by 3% on average."}, "notes": ["Spin–orbit coupling, which is left out, may change the gap and this spectrum.", "The onsets share the error of HSE06's gap. In our one test on a magnet of a 4d or 5d metal HSE06's gap was about 2 eV wider than the measured one, and in 44 magnetic insulators of 3d metals it missed by 0.7 eV on average.", "The remaining notes are on the crystal's structure and ground state.", "The magnetic orders were compared without spin–orbit coupling, which is strong on Ir, and can change which is lowest.", "r²SCAN can choose the wrong magnetic order, or give one to a crystal that really has none."], "caution": "Some of these results are doubtful; see the notes after them.", "values": {"refractive_index_at_long_wavelengths": 2.47, "electronic_permittivity": 6.1, "refractive_index_at_589_nm": 3.22, "refractive_index_at_589_nm_by_polarisation": {"across c": 3.08, "along c": 3.48}, "birefringence_at_long_wavelengths": 0.09, "birefringence_at_589_nm": 0.393, "abbe_number": null, "onset_of_direct_absorption_at_1_per_μm_eV": 2.09, "onset_above_band_gap_eV": 0.56, "onset_of_direct_absorption_at_10_per_μm_eV": 2.29, "direct_absorption_at_589_nm_per_μm": 1.0, "efficiency_of_an_ideal_solar_cell_0.5_μm_thick_by_direct_absorption_percent": 16.0}, "structure": {"cell": {"a": 5.554, "c": 7.935}, "sites": [["Sr", "4d", 0, 0.5, 0.25], ["Mg", "2a", 0, 0, 0], ["Ir", "2b", 0, 0, 0.5], ["O", "4e", 0, 0, 0.2575], ["O", "8h", 0.2241, 0.2913, 0]], "relaxed_in": "r²SCAN", "starting_structure": "a calculated one from the Open Quantum Materials Database"}, "ground_state": {"method": "r²SCAN", "program": "dft", "energy_above_hull_meV_per_atom": 0, "magnetic_order": "antiferromagnetic", "kind_of_order_is_decided_in_this_method": false}, "notes_on_the_results": {"notes": ["Every transition is moved up by 1.14 eV, which makes the least direct gap 1.78 eV, as in HSE06. The band gap in HSE06 is 1.53 eV, and without phonons nothing is absorbed between the two.", "The transition across r²SCAN's least direct gap is weak: its Kane energy 2|p|²/m is 0.02 eV, as a mean over polarisations (0.03 across c and 0.00 along c). That is summed over the 2 transitions within about 0.03 eV of the lowest. The first transition at that point whose mean Kane energy is 1 eV or more lies 1.08 eV higher.", "Direct absorption that is under 1 per μm, but can still matter in a thick piece, begins at the least direct gap of 1.78 eV.", "Some polarisation reaches 1 per μm at 1.99 eV, and at 2.13 eV all of them do, a spread of 0.13 eV. By axis, it is first reached at 1.99 eV across c and 2.13 eV along c. In between, the strongest absorption falls back to 1.1 per μm, at 2.13 eV.", "Up to 9 eV, the mean ε₂, smoothed, has peaks of 12 at 2.4 eV, 7.8 at 3.7 eV, 0.83 at 5.5 eV and 4.2 at 7.8 eV.", "Light of 589 nm lies above the direct gap, so the index there is the real part of a complex one, which we haven't tested and which can change fast with the wavelength. The mean index doesn't rise from 656 nm to 486, where it is 2.92 and 2.10, so it has no Abbe number.", "Sunlight (AM1.5G) offers 27.8 mA/cm² above the band gap of 1.53 eV, of which a film 500 nm thick on a mirror, with no reflection at its front, absorbs 14.3 by direct transitions. With only the radiative loss of a perfect absorber with that gap, a film's efficiency would be 16.0%. That is as uncertain as the absorption near the edge.", "The shift exceeds the gap that it corrects, so the strength of the absorption near the edge is uncertain. Where that absorption is strong, the index is uncertain too, even at long wavelengths. In a magnet one shift for all transitions is crude, and those within an ion's own shell, which colour many such crystals, are missing. If p, d or f levels of Ir form a band edge, spin–orbit coupling mixes them, which can brighten a weak or forbidden transition, though not one that parity forbids, and can shrink the spread between polarisations.", "HSE06 can hold up moments and open a false gap in a compound of a 4d or 5d metal that is really a metal, as many ruthenates and molybdates are.", "The remaining notes are on the crystal's structure and ground state.", "The crystal's relaxation began in space group R-3 with 10 atoms in the primitive cell, and didn't keep that symmetry, though it ended within 0.03 Å of some that it had lacked.", "The magnetic order is undecided, since the states that were compared may fill their orbitals differently.", "Without a U, the gap in r²SCAN of a compound with moments on an open d shell can be several times too narrow."]}, "run_times": {"this_property": ["HSE06 single point with band energies (20 atoms, 36 k-points, bands at 8 k-points, spin-polarised): 62 s on 16 vCPUs (AMD EPYC).", "r²SCAN single point with independent-particle optics, 2 runs (20 atoms, 150 k-points, spin-polarised): 40 s (1 k-point for the optics, 56 empty bands) and 38 min (86 empty bands) on 16 vCPUs (AMD EPYC).", "Together these used 11 vCPU-hours."]}}